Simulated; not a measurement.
{"formula": "Sr2Zn", "space_group": "I4/mmm", "property": "electric field gradients and quadrupole couplings", "method": {"name": "r²SCAN", "program": "dft", "known_error": "In our tests on 74 crystals, 83 quadrupole couplings of various elements lay typically 10% from the measured ones, and within 25% four times in five, though small ones can be far off."}, "notes": ["The gradients are for atoms at rest. Vzz is the tensor's principal value of largest size. A coupling is the size of eQVzz/h, for the isotope's tabulated quadrupole moment Q (Stone, IAEA, INDC(NDS)-0833, 2021)."], "caution": "Some of these results are doubtful; see the notes after them.", "structure": {"cell": {"a": 3.953, "c": 14.363}, "sites": [["Sr", "4e", 0, 0, 0.3698], ["Zn", "2a", 0, 0, 0]], "relaxed_in": "r²SCAN", "starting_structure": "a calculated one from the Open Quantum Materials Database"}, "values": {"sites": {"Sr": {"Vzz_1e21_V_per_m2": 0.32, "asymmetry": 0.0, "isotope": "87Sr", "quadrupole_coupling_size_MHz": 2.36, "highest_NQR_line_MHz": 0.393}, "Zn": {"Vzz_1e21_V_per_m2": 0.23, "asymmetry": 0.0, "Vzz_axis": "along c", "isotope": "67Zn", "quadrupole_coupling_size_MHz": 0.674, "highest_NQR_line_MHz": 0.202}}}, "ground_state": {"method": "r²SCAN", "program": "dft", "energy_above_hull_meV_per_atom": 5, "magnetic_order": "none"}, "notes_on_the_results": {"notes": ["At Zn, a coarser mesh of k-points changes the gradient by 7%.", "At Sr, a coarser mesh of k-points may change the gradient by up to a quarter, or by 0.04 × 10²¹ V/m² where it is small.", "The remaining notes are on the crystal's structure and ground state.", "Learned potentials relaxed some other structures of this formula and put them higher, and DFT didn't calculate them, so one may still be lower."]}, "run_times": {"this_property": ["r²SCAN single point with electric field gradients (3 atoms, 9,000 k-points): 13 s on 16 vCPUs (AMD EPYC).", "r²SCAN single point with electric field gradients (3 atoms, 3,888 k-points): 23 s on 4 vCPUs (AMD EPYC).", "Together these used 5.0 vCPU-minutes."]}}